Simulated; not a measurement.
{"formula": "Mg4Rh2In3", "space_group": "C2/m", "property": "optical response and colour of a metal", "method": {"name": "r²SCAN", "program": "dft", "known_error": "In our tests on 21 metals, its reflectance near 633 nm missed the measured one by 4 percentage points in the median, but by 19 to 28 in copper, TiN and AuAl₂, and in an earlier test by 38 in VN."}, "notes": ["The spectrum is that of independent particles, without local fields or spin–orbit coupling. The free electrons' damping isn't calculated, but taken as 0.1 eV. The transitions between bands are smeared by 0.1 eV, and their lifetimes, which would smooth peaks and dips, are left out.", "A reflectance is a flat surface's at normal incidence, and the colour is that of its mirror reflection in daylight. They and ε are means over polarisations. The film is free-standing and has that mean ε, and the sunlight is AM1.5G. The sphere is far smaller than the wavelength, and a value for a range is a mean over photon energy. The dip is the lowest clear local minimum from 390 to 750 nm, and its place is only rough.", "The lowest plasmon is taken as the first energy at which ε₁ rises through zero with an ε₂ under 2, or under 5 if that zero is sharp. The strongest peak of energy loss can lie far higher. Over 8 eV ε₁ often grazes zero, so the plasmon can be many eV wide, and another zero could have counted. Its energy hasn't been tested against measurement."], "structure": {"cell": {"a": 13.989, "b": 4.481, "c": 5.737, "beta": 101.17}, "sites": [["Mg", "4i", 0.2142, 0, 0.1774], ["Mg", "4i", 0.4174, 0, 0.6385], ["Rh", "4i", 0.3991, 0, 0.1021], ["In", "2a", 0, 0, 0], ["In", "4i", 0.1507, 0, 0.6669]], "relaxed_in": "r²SCAN", "starting_structure": "a calculated one from the Alexandria database"}, "values": {"unscreened_plasma_energy_of_free_electrons_eV": 4.86, "least_unscreened_plasma_energy_over_polarisations_eV": 4.1, "polarisation_of_plasmon_and_onset": "in the direction in which the crystal conducts best", "lowest_plasmon_eV": 12.87, "interband_onset_eV": null, "reflectance_percent": {"450 nm": 47, "550 nm": 50, "633 nm": 55, "650 nm": 56}, "permittivity_at_633_nm": {"ε1": -3.8, "ε2": 14}, "dip_in_reflectance": {"wavelength_nm": 470, "reflectance_percent": 45}, "interband_ε2": {"0.5 eV": 59, "0.75 eV": 41, "1 eV": 30, "1.25 eV": 23, "1.5 eV": 17, "2 eV": 14, "3 eV": 15, "5 eV": 5.7}, "plasmonic_quality_−ε1/ε2_at_633_nm": 0.26, "colour_CIELAB": {"L*": 76, "a*": 2, "b*": 4, "C*": 4}, "sunlight_absorbed_by_an_opaque_piece_percent": 39, "daylight_through_a_10_nm_film_percent": 32, "width_of_hyperbolic_range_eV": 0.0, "absorption_of_a_small_sphere_in_water_um2_per_um3": {"400 to 700 nm": 18, "700 to 1350 nm": 6.1}, "mean_interband_ε2_from_800_to_2500_nm": 32}, "ground_state": {"method": "r²SCAN", "program": "dft", "energy_above_hull_meV_per_atom": 17, "magnetic_order": "none"}, "notes_on_the_results": {"notes": ["The free electrons' plasma energy is 4.86 eV (5.9 along b, 4.4 perpendicular to the bc plane and 4.1 along c). The plasmon is given for light polarised in the direction in which the crystal conducts best. That polarisation's ε₁ first rises through zero at 2.56 eV, but with an ε₂ of 12 that is too damped to count as a plasmon. The lowest zero that is sharp, or has little loss, is the plasmon at 12.87 eV.", "Up to 8 eV, the mean ε₂ of the transitions between bands has a local peak of 15 at 3.0 eV. For light polarised in the direction in which the crystal conducts best, the ε₂ of the transitions between bands is already over 1 at 0.3 eV, the lowest energy that is looked at, so no onset is given. A clear window, in which it stays under 1 just above the plasmon, is looked for only where the plasmon lies under 5 eV.", "At 633 nm, by axis, ε is −7.6 + 16i at 48° from a, −4.7 + 12i along b and 0.80 + 15i at 37° from c. Depending on the polarisation, the reflectance runs from 49 to 61%, a contrast of 12 points.", "The absorption of a small sphere of it in water has no strong, clear peak between 0.5 and 5 eV, but rises to 93 μm² per μm³ by 5 eV. The sphere's plasmon needs ε₁ near −3.5 and a small ε₂.", "From 1.72 eV to 3.17 eV, ε₁ is negative for one polarisation and positive for another. But to count as hyperbolic it has to be larger in size than ε₂ in both, and no such range is 0.05 eV wide. Within that stretch it comes nearest at 2.54 eV, where ε is −3.5 + 11i at 41° from c and 3.9 + 12i at 30° from a."]}, "run_times": {"this_property": ["r²SCAN single point with independent-particle optics (9 atoms, 384 k-points, 121 bands, k·p interpolation between the k-points): 35 s on 16 vCPUs (AMD EPYC)."]}}